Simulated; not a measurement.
{"formula": "AuClF2", "space_group": "Pnna", "property": "Mössbauer parameters", "of": {"nucleus": "197Au"}, "method": {"name": "r²SCAN+rVV10", "program": "dft", "known_error": "Those of linear gold(I) were 11 to 38% too small, and those of square-planar gold(III) up to 1.9 mm/s off, most of all where the measured one is near zero."}, "notes": ["Spin–orbit coupling is left out, which can move the gradients at and beside Au. In our tests it moved some heavy elements' by next to nothing, and Bi's in Bi₂Se₃ by over half.", "The remaining notes are on the crystal's structure and ground state.", "In our tests on compounds of Rh, Ir, Pd, Pt or Au with oxygen or a halogen, the gap in r²SCAN+rVV10 was typically 30 to 50% narrower than HSE06's, which may itself be too wide."], "values": {"sites": {"Au": {"isomer_shift_mm_per_s": null, "quadrupole_splitting_mm_per_s": -1.17, "Vzz_1e21_V_per_m2": -11.0, "asymmetry": 0.03, "Vzz_axis": "at 86° to its shortest bond (to F)"}}}, "structure": {"cell": {"a": 7.256, "b": 4.159, "c": 9.306}, "sites": [["Au", "4c", 0.25, 0, 0.0829], ["Cl", "4d", 0.0675, 0.25, 0.25], ["F", "8e", 0.117, 0.2256, 0.9343]], "relaxed_in": "r²SCAN+rVV10", "starting_structure": "a calculated one from the Open Quantum Materials Database"}, "ground_state": {"method": "r²SCAN+rVV10", "program": "dft", "energy_above_hull_meV_per_atom": 0, "magnetic_order": "none"}, "notes_on_the_results": {"notes": ["The parameters are for atoms at rest. Velocities are for the γ ray of 77.3 keV. The splitting has the sign of eQVzz, for the ground level's tabulated quadrupole moment Q of +547 mb (Stone, IAEA, INDC(NDS)-0833, 2021).", "At Au the isomer shift comes out as +0.02 mm/s.", "By Löwdin's projections in the DFT code, Au's d orbitals hold 9.02 electrons, and dxy + dx²−y² − (dxz + dyz)/2 − dz² is −0.75, with z along the axis of Vzz. These counts move charge from anions to cations, so they compare only between sites with like neighbours, and to about 0.03 electron. A positive imbalance makes Vzz more positive, but uneven p orbitals, which aren't counted, often outweigh it.", "The isomer shift is against a source in Pt, from the density at the nucleus by a straight line that is fitted to the measured shifts of 12 sites. It misses those by nearly a fifth of their range, so the shift isn't given as a value."]}, "run_times": {"this_property": ["r²SCAN+rVV10 single point with electric field gradients (16 atoms, 144 k-points): 34 s on 4 vCPUs (Intel Xeon).", "r²SCAN+rVV10 single point (16 atoms, 144 k-points): 8 s on 16 vCPUs (Intel Xeon).", "Together these used 4.4 vCPU-minutes."]}}